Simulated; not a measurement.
{"formula": "LaMnTeO6", "space_group": "C2/c", "property": "surface energy and band edges", "of": {"face": "(0 0 1)", "termination": "half a plane of La, with O at 1.43 Å beneath it as cut"}, "method": {"name": "r²SCAN+U (U = 1.7 eV on Mn) on a slab, with HSE06 for the band edges that are marked so", "program": "dft", "known_error": "Magnets with a gap are untested, and on ten faces of other crystals ionisation energies were on average 0.8 eV too low in r²SCAN and 0.4 eV off in HSE06, and up to 1.7 and 1.1 too low. No slab in those tests had a U."}, "notes": ["The slab was started in the crystal's magnetic order, and no other was tried at the face.", "The moments are sizes, for each element's outermost atoms, however deep those lie. Each is within a sphere whose radius is about 0.4 of its atom's shortest bond, so a change in that bond at the face changes the value by that alone.", "The cut leaves half of one plane on each side, and a face that ends in a whole plane can have very different values.", "The cut breaks 12.7 La–O (2.42 to 2.48 Å) bonds per nm², for the two new faces together.", "In the slab's middle, the orbitals that have a U started from the crystal's own filling. Near its faces they went on from a thinner slab's, which had started from that too. The free atoms were slightly shaken. The outer ions' other fillings weren't searched, and one may lie lower.", "The slab is bare and stoichiometric. A learned potential (PET-OMat) chose its cut and starting positions, from which r²SCAN+U relaxed it, with its middle held. A reconstruction may have been missed.", "The values leave out spin–orbit coupling.", "The remaining notes are on the crystal's structure and ground state.", "In our tests on oxides, the gap in r²SCAN with a U missed measured ones by 0.5 eV on average, and was about as often too wide as too narrow.", "r²SCAN+U can choose the wrong magnetic order, or give one to a crystal that really has none.", "With a U, an order of the d orbitals can distort a crystal far more than it really does."], "caution": "Some of these results are doubtful; see the notes after them.", "values": {"surface_energy_J_per_m2": 1.26, "ionisation_energy_eV": 3.26, "electron_affinity_eV": 1.92, "ionisation_energy_hse06_eV": 4.06, "electron_affinity_hse06_eV": 1.17, "gap_at_face_eV": 1.34, "tensile_surface_stress_averaged_over_directions_N_per_m": -1.4, "outer_atoms_move_out_from_slab_middle_A": {"La": -0.52}, "moment_within_spheres_of_topmost_atoms_μB": {"Mn": 3.27}, "their_moment_within_spheres_in_the_crystal_μB": {"Mn": 3.36}}, "structure": {"cell": {"a": 5.342, "b": 8.825, "c": 10.396, "beta": 91.5}, "sites": [["La", "4a", 0, 0, 0], ["Mn", "4e", 0, 0.3284, 0.25], ["Te", "4e", 0, 0.6646, 0.25], ["O", "8f", 0.1253, 0.4956, 0.3534], ["O", "8f", 0.1617, 0.1962, 0.8628], ["O", "8f", 0.1936, 0.1766, 0.3478]], "relaxed_in": "r²SCAN+U (U = 1.7 eV on Mn)", "starting_structure": "a calculated one from the Open Quantum Materials Database", "slab": {"atoms": 72, "thickness_A": 20.8, "surface_cell": {"a": 5.34, "b": 8.82, "gamma": 90.0}}}, "ground_state": {"method": "r²SCAN+U", "program": "dft", "energy_above_hull_meV_per_atom": 0, "magnetic_order": "ferromagnetic", "kind_of_order_is_decided_in_this_method": false}, "notes_on_the_results": {"notes": ["In HSE06 the crystal and the slab may have their open shells in different states, so its band edges are less sure.", "The surface stress isn't converged with thickness: a thinner slab gives -1.2 N/m.", "The remaining notes are on the crystal's structure and ground state.", "The crystal's relaxation began in space group P-31c with 18 atoms in the primitive cell, and didn't keep that symmetry.", "The magnetic order is undecided, since the lowest states are too close to rank with confidence.", "The gap depends on the order: in r²SCAN+U and on the same k-points, another state, with opposed spins and no net moment, has a gap that is 0.16 eV wider."]}, "run_times": {"this_property": ["The learned potential PET-OMat, first guess at the structure, which DFT may not use (18 atoms): 10 s on 4 vCPUs (AMD EPYC).", "The learned potential PET-OMat, screening and relaxations of candidate slabs, 4 runs: from 77 s (at most 96 atoms, 1 face) to 8.6 min (at most 96 atoms, 14 faces) on 16 vCPUs (AMD EPYC), summing to 16 min.", "r²SCAN+U relaxation in a fixed cell, 8 runs (spin-polarised): from 31 s (18 atoms, 48 k-points, 7 steps) to 4.5 min (108 atoms, 6 k-points, cell with vacuum, 7 steps) on 16 vCPUs (AMD EPYC), summing to 17 min.", "r²SCAN+U single point, 9 runs (spin-polarised): from 10 s (18 atoms, 64 k-points) to 2.5 min (108 atoms, 8 k-points, cell with vacuum) on 16 vCPUs (AMD EPYC), summing to 8.3 min.", "r²SCAN+U single point (18 atoms, 48 k-points, spin-polarised): 35 s on 4 vCPUs (AMD EPYC).", "r²SCAN+U single point with band energies, 2 runs (spin-polarised, cell with vacuum): 4.8 min (72 atoms, 12 k-points, bands at 29 k-points) and 7.5 min (108 atoms, 8 k-points, bands at 22 k-points) on 16 vCPUs (AMD EPYC).", "r²SCAN+U single point with band energies (18 atoms, 30 k-points, bands at 1 k-point, spin-polarised): 16 s on 4 vCPUs (AMD EPYC).", "HSE06 single point with band energies (18 atoms, 30 k-points, bands at 3 k-points, spin-polarised): 41 s on 16 vCPUs (AMD EPYC).", "HSE06 single point, 2 runs (spin-polarised, cell with vacuum): 50 min (36 atoms, 6 k-points) and 72 min (72 atoms, 3 k-points) on 16 vCPUs (AMD EPYC).", "Together these used 47 vCPU-hours.", "These runs were for 3 cuts of its faces together."]}}